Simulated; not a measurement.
{"formula": "BaMg2Zn3", "space_group": "Cmcm", "property": "electric field gradients and quadrupole couplings", "method": {"name": "r²SCAN", "program": "dft", "known_error": "In our tests on 74 crystals, 83 quadrupole couplings of various elements lay typically 10% from the measured ones, and within 25% four times in five, though small ones can be far off."}, "notes": ["The gradients are for atoms at rest. Vzz is the tensor's principal value of largest size. A coupling is the size of eQVzz/h, for the isotope's tabulated quadrupole moment Q (Stone, IAEA, INDC(NDS)-0833, 2021). A site's number counts its element's sites in the structure's order."], "caution": "Some of these results are doubtful; see the notes after them.", "structure": {"cell": {"a": 11.026, "b": 8.617, "c": 5.995}, "sites": [["Ba", "4c", 0, 0.177, 0.25], ["Mg", "8e", 0.2994, 0, 0], ["Zn", "4c", 0, 0.5992, 0.25], ["Zn", "8g", 0.1773, 0.7817, 0.25]], "relaxed_in": "r²SCAN", "starting_structure": "a calculated one from the Open Quantum Materials Database"}, "values": {"sites": {"Ba": {"Vzz_1e21_V_per_m2": -3.19, "asymmetry": 0.58, "isotope": "137Ba", "quadrupole_coupling_size_MHz": 18.2, "highest_NQR_line_MHz": 9.59}, "Mg": {"Vzz_1e21_V_per_m2": 0.28, "asymmetry": 0.75, "isotope": "25Mg", "quadrupole_coupling_size_MHz": 1.36, "highest_NQR_line_MHz": 0.375}, "Zn1": {"Vzz_1e21_V_per_m2": -4.39, "asymmetry": 0.42, "Vzz_axis": "along a", "isotope": "67Zn", "quadrupole_coupling_size_MHz": 12.9, "highest_NQR_line_MHz": 3.76}, "Zn2": {"Vzz_1e21_V_per_m2": -5.56, "asymmetry": 0.36, "Vzz_axis": "at 18° to its shortest bond (to Zn)", "isotope": "67Zn", "quadrupole_coupling_size_MHz": 16.4, "highest_NQR_line_MHz": 4.8}}}, "ground_state": {"method": "r²SCAN", "program": "dft", "energy_above_hull_meV_per_atom": 11, "magnetic_order": "none"}, "notes_on_the_results": {"notes": ["At Ba and Mg, a coarser mesh of k-points may change the gradient by up to a quarter, or by 0.04 × 10²¹ V/m² where it is small."]}, "run_times": {"this_property": ["r²SCAN single point with electric field gradients, 2 runs (12 atoms): 11 s (336 k-points) and 23 s (672 k-points) on 16 vCPUs (AMD EPYC)."]}}